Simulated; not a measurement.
{"formula": "PbSe", "space_group": "Fm-3m", "property": "a first look at the phonon spectrum and its stability", "method": {"name": "harmonic phonons in a learned potential, starting from the crystal as relaxed in r²SCAN+rVV10", "program": "the learned potential PET-OMAD", "settings": {"potential": "PET-OMAD"}, "run_in": "PET-OMAD", "by_quantity": ["standard entropy: PET-OMAD, harmonic, on a structure that the potential relaxed and DFT didn't, at 298 K", "heat capacity: PET-OMAD, harmonic, at constant volume, on a structure that the potential relaxed and DFT didn't, at 298 K", "highest phonon at Γ without LO–TO splitting: PET-OMAD, harmonic, on a structure that the potential relaxed and DFT didn't"], "in_general": "The potential, and not DFT, relaxes the crystal. Force constants come from moving each atom in a supercell. A potential has no electric fields or spins, so the LO–TO splitting is missing. In PET-MAD, 14 of 217 non-magnetic crystals known at room temperature have imaginary modes, and nine in ten of the stable ones' entropies lie within 8% of measured ones (CRC Handbook; Robie and Hemingway, 1995). The potential gives the forces, and no DFT is run. Our own scripts relax the crystal, and find the force constants and frequencies at the calculated wavevectors. phonopy interpolates, and the scripts sum over its modes."}, "notes": ["Dispersion: every mode's frequency in cm⁻¹ along three lines from Γ, in the reciprocal axes of the conventional cell, up to the wave that doubles the primitive cell. A point with * is interpolated."], "values": {"has_no_imaginary_phonon_by_a_learned_potential": true, "lowest_optical_phonon_at_Γ_(negative_if_imaginary)_by_a_learned_potential_in_cm⁻¹": 50, "highest_phonon_at_Γ_without_the_LO_shift_by_a_learned_potential_in_cm⁻¹": 50, "lowest_phonon_among_the_waves_that_double_the_cell_(negative_if_imaginary)_by_a_learned_potential_in_cm⁻¹": 25, "most_imaginary_phonon_(negative_or_0_if_there_is_none)_by_a_learned_potential_in_cm⁻¹": 0, "top_of_the_phonon_spectrum_by_a_learned_potential_in_cm⁻¹": 143, "mean_phonon_frequency_by_a_learned_potential_in_cm⁻¹": 75, "ratio_of_the_lowest_phonon_gap's_upper_edge_to_its_lower_(1_if_there_is_no_gap)_by_a_learned_potential": 1, "zero-point_energy_by_a_learned_potential_in_meV_per_atom": 14.0, "vibrational_entropy_at_298_K_by_a_learned_potential_in_J/(K·mol_of_atoms)": 53.2, "harmonic_heat_capacity_at_298_K_by_a_learned_potential_in_J/(K·mol_of_atoms)": 24.6}, "structure": {"cell": {"a": 6.14}, "sites": [["Pb", "4a", 0, 0, 0], ["Se", "4b", 0.5, 0.5, 0.5]], "relaxed_in": "r²SCAN+rVV10", "starting_structure": "a measured one from the Crystallography Open Database"}, "notes_on_the_results": {"notes": ["Harmonic phonons in the learned potential PET-OMAD, which learned PBEsol, from moving each atom in a supercell at least 21 Å across. The potential itself relaxed the crystal, to 28.43 Å³ per atom, and every value here is for that structure, which DFT didn't relax. The potential has no electric fields, so a polar insulator's LO–TO splitting is missing, and the top of its spectrum may be too low.", "Stability: no mode is imaginary at the wavevectors that were calculated, and the interpolation finds none between them, though it can miss a weak instability to a uniform strain.", "At Γ the optical modes are at 50 (×3) cm⁻¹. The whole spectrum's top is 143 cm⁻¹.", "On the zone's boundary, where a wave doubles the cell, the lowest mode at each point is 25 cm⁻¹ at X and 50 cm⁻¹ at L. The softest has 86% of its kinetic energy on Pb and 14% on Se, and moves the atoms mostly across the wavevector. Pb moves furthest.", "The spectrum has no gap wider than 6 cm⁻¹.", "The mean frequency is 75 cm⁻¹. By element it is 52 for Pb and 99 for Se. At 298 K the root-mean-square displacement along one axis is 0.142 Å for Pb and 0.123 Å for Se.", "The zero-point energy is 14.0 meV per atom, and the vibrational free energy, with it, is −86 meV per atom at 298 K, −283 at 600 K and −604 at 1000 K. At 298 K the entropy is 53.2 and the heat capacity at constant volume 24.6 J/(K·mol of atoms), which is 99% of 3R. These leave out anharmonicity, thermal expansion and any part of the electrons or spins.", "Along (ζ, 0, 0), ζ = 0: 0 (×3), 50 (×3); ζ = 1/4*: 18 (×2), 45, 59 (×2), 122; ζ = 1/2: 23 (×2), 64 (×2), 69, 124; ζ = 3/4*: 26 (×2), 55, 68 (×2), 106; ζ = 1: 25 (×2), 37, 68 (×2), 75.", "Along (ζ, ζ, 0), ζ = 0: as above; ζ = 1/4: 19, 34, 54, 61, 101, 138; ζ = 1/2: 32, 49, 73, 80, 115, 128; ζ = 3/4: 37, 40, 57, 76, 103, 115; ζ = 1: 25 (×2), 37, 68 (×2), 75.", "Along (ζ, ζ, ζ), ζ = 0: as above; ζ = 1/8*: 23 (×2), 33, 74 (×2), 105; ζ = 1/4*: 37 (×2), 58, 103 (×2), 141; ζ = 3/8*: 46 (×2), 82, 114 (×2), 136; ζ = 1/2: 50 (×2), 91, 115 (×2), 133."]}, "run_times": {"this_calculation": ["The learned potential PET-OMAD, relaxation, and finite-displacement phonons in a supercell (256 atoms, 12 displacements): 19 s on 4 vCPUs (AMD EPYC).", "phonopy, phonon spectrum and thermal properties from given force constants (2 atoms): 1 s on 4 vCPUs (AMD EPYC).", "phonopy, phonon dispersion from given force constants (2 atoms): 1 s on 4 vCPUs (AMD EPYC).", "Together these used 84 vCPU-seconds."]}}